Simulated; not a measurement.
{"title": "The binding of Ru–Ru pairs in Cu", "host": {"structure": "face-centred cubic", "space_group": "Fm-3m (225)", "sites_in_the_supercell": 108, "its_shortest_side_Å": 10.7}, "method": "Plane-wave PAW DFT in VASP 6.6.1, at 0 K and with no zero-point energy, in one periodic supercell of the ideal crystal. The learned potential PET-MAD proposed starts, and r²SCAN relaxed them. PBEsol and RPBE are single points on those structures, scaled to each one's own volume, and might themselves prefer others. All three share r²SCAN's corrections for a denser k-mesh and for elastic images. Relaxations were at a fixed lattice, at 420 eV on a 2×2×2 shifted mesh. The pairs' began shaken, and any symmetry that they nearly ended with was then made exact. The guests' values are from final single points at 500 eV, on a 4×4×4 shifted mesh, with Gaussian smearing of 0.2 eV extrapolated to none. The denser mesh is 6×6×6 shifted, with r²SCAN's density held, so VASP warns of its stress and forces, which aren't used. The potential relaxed 16 placings of the pair, and r²SCAN 3 of those: the nearest few, and the potential's lowest. So a lower form, or a bound one further apart, can have been missed. Alone, Ru was relaxed with spin. No lone moment over 0.15 μB lasted, so the pairs were first relaxed without spin, and their final points started with moments of one sign. A run with spin began with a few cycles of PBEsol+U, which aren't meant to converge, so that its moments started full. No value has a U.", "definitions": "A binding energy is the total energy of the two lone guests' cells, less that of the pair's cell and the perfect one, so it's positive where they attract. It's corrected for each cell's elastic energy with its periodic images, by point dipoles in an anisotropic continuum, from r²SCAN's stresses and stiffness in all three methods. Each guest is on the site that r²SCAN found lowest for it alone, of those listed as tried, and may shift in a pair. Only the lowest place of each sort is given, and another, such as a second kind of void, can lie within 0.03 eV. The host lacks only the atoms that the guests replace. No further vacancy, antisite or third guest takes part, and nothing precipitates, though any of those may lie far lower. Spins are collinear, with no spin–orbit coupling. A relaxation volume is that by which the free crystal would swell, and a moment is that in the atom's own sphere. A guest's neighbours are the host's atoms up to 0.35 Å beyond its nearest. A lone guest's offset of under 0.1 Å from its site may only be left from a shaken start.", "lab_check": "Pairs of two substitutional guests narrowly missed one of our marks against measurements. For five first-neighbour pairs of In in Cu and Ag, measured by perturbed angular correlation (tabulated by Baumvol et al., Phys. Rev. B 22, 5115), r²SCAN's mean error is 0.032 eV, or 29% of their mean binding, where the mark was 30%. But its mean error in their differences is 78% of the mean difference, where the mark was 70%. The sign is right in those five, and in five of six others of In in Ag (measured by Sternik and Królas). The sixth, In–Mn, attracts in the lab, while r²SCAN finds next to no binding. No other host, and no non-metal guest, was checked.", "known_errors": "The cell's size is probably the largest error. Going from 108 to 256 atoms moved r²SCAN's binding energy of the closest pair by 0.004 eV (2%) for Al–Al in Cu and 0.005 (10%) for Cu–Cu in Al, but by 0.08 (48%) for Ti–O in Al, whose greatest fell by 0.06 (60%). So one of under about 0.1 eV may be the cell's, even where the methods agree. Relaxing at the coarser settings can leave 0.02 eV, which is 20% of a weak binding of 0.1 eV. In five cases, denser meshes moved r²SCAN's by up to 0.024 eV (at most 14% of a case's largest), and the other two methods', with the shared correction, by up to 0.04 (at most 42%). In two, a higher cutoff with harder datasets moved them by up to 0.008 eV (5%). Those tests moved a lone guest's relaxation volume by up to 1.3 Å³ (20%). A harder search with the same potential, from another seed, found no lower pair in 6 of 6 cases. All these tests were in Al or Cu, but for one of the self-consistent mesh in Mo. Halving the smearing moves a binding energy by 0.005 eV on average (5% of a weak one), and by up to 0.025. No second code has repeated these values.", "host's_volume_per_atom_Å³": {"r²SCAN": 11.39, "PBEsol": 11.31, "RPBE": 12.41}, "lone_guests_in_r²SCAN": {"Ru": {"site": "in place of Cu", "neighbours_Å": "12 Cu at 2.56", "off_its_site_Å": 0.0, "Bader_charge": -0.26, "moment_μB": 0.0, "relaxation_volume_Å³": 3.2, "principal_elastic_dipoles_eV": [3.3, 3.3, 3.3]}}, "pairs": [{"distance_Å": 2.42, "binding_energy_eV": {"r²SCAN": 0.313, "PBEsol": 0.318, "RPBE": 0.298}, "of_which_the_corrections_eV": {"for_images": 0.005, "to_the_densest_mesh": -0.039}, "r²SCAN": {"their_sites'_distance_Å": 2.53, "shared_neighbours": 4, "change_in_relaxation_volume_Å³": 0.0, "host's_largest_move_Å": 0.09, "first Ru": {"neighbours_Å": "6 Cu at 2.57, 4 Cu at 2.58, 1 Cu at 2.61", "off_its_site_Å": 0.05, "Bader_charge": -0.19, "moment_μB": 0.0}, "second Ru": {"neighbours_Å": "6 Cu at 2.57, 4 Cu at 2.58, 1 Cu at 2.61", "off_its_site_Å": 0.05, "Bader_charge": -0.19, "moment_μB": 0.0}}}, {"distance_Å": 3.64, "binding_energy_eV": {"r²SCAN": -0.013, "PBEsol": -0.029, "RPBE": -0.02}, "of_which_the_corrections_eV": {"for_images": 0.003, "to_the_densest_mesh": -0.035}, "r²SCAN": {"their_sites'_distance_Å": 3.57, "shared_neighbours": 4, "change_in_relaxation_volume_Å³": -0.1, "host's_largest_move_Å": 0.04, "first Ru": {"neighbours_Å": "4 Cu at 2.55, 4 Cu at 2.56, 4 Cu at 2.58", "off_its_site_Å": 0.03, "Bader_charge": -0.24, "moment_μB": 0.0}, "second Ru": {"neighbours_Å": "4 Cu at 2.55, 4 Cu at 2.56, 4 Cu at 2.58", "off_its_site_Å": 0.03, "Bader_charge": -0.24, "moment_μB": 0.0}}}, {"distance_Å": 4.39, "binding_energy_eV": {"r²SCAN": -0.086, "PBEsol": -0.08, "RPBE": -0.074}, "of_which_the_corrections_eV": {"for_images": 0.004, "to_the_densest_mesh": -0.02}, "r²SCAN": {"their_sites'_distance_Å": 4.37, "shared_neighbours": 2, "change_in_relaxation_volume_Å³": 0.0, "host's_largest_move_Å": 0.04, "first Ru": {"neighbours_Å": "7 Cu at 2.55, 4 Cu at 2.56, 1 Cu at 2.57", "off_its_site_Å": 0.01, "Bader_charge": -0.25, "moment_μB": 0.0}, "second Ru": {"neighbours_Å": "7 Cu at 2.55, 4 Cu at 2.56, 1 Cu at 2.57", "off_its_site_Å": 0.01, "Bader_charge": -0.25, "moment_μB": 0.0}}}], "greatest_binding_energy_of_these_eV": {"r²SCAN": 0.313, "PBEsol": 0.318, "RPBE": 0.298}, "the_methods'_agreement": {"the_closest_form": "attracts in r²SCAN, PBEsol and RPBE", "each_method's_lowest_form": "attracts in r²SCAN, PBEsol and RPBE", "methods_that_prefer_another_form_than_r²SCAN's_by_over_0.02_eV": "none"}, "pairing_constant": {"about": "The number of pairs over the product of the lone guests' numbers, all three counted per host atom, in a dilute solution at equilibrium. It's summed over the listed forms that bind, each by its number of orientations, and has no vibrational or magnetic entropy, so it's good only to an order of magnitude at best. It's less sure where a lone guest rattles on its site, as F does in Cu, whose 24 orientations could as well count as one. The guests may not move fast enough to reach it.", "log10_at_100_°C": {"r²SCAN": 5.0, "PBEsol": 5.1, "RPBE": 4.8}, "log10_at_400_°C": {"r²SCAN": 3.1, "PBEsol": 3.2, "RPBE": 3.0}}, "atoms_near_r²SCAN's_lowest_pair_Å": "Ru 0.00 0.00 0.00; Ru 1.71 -1.71 0.00; Cu -1.84 0.04 1.80; Cu -0.04 1.84 1.80; Cu 1.75 -3.55 1.80; Cu -1.84 0.04 -1.80; Cu -0.04 1.84 -1.80; Cu 1.75 -3.55 -1.80; Cu 3.55 -1.75 1.80; Cu 3.55 -1.75 -1.80; Cu 1.78 1.86 0.00; Cu 3.57 0.07 0.00; Cu -0.07 -3.57 0.00; Cu -1.86 -1.78 0.00; Cu 1.79 0.07 1.86; Cu 1.79 0.07 -1.86; Cu -0.07 -1.79 1.86; Cu -0.07 -1.79 -1.86; Cu -1.85 1.85 0.00; Cu 3.56 -3.56 0.00", "doubts": ["Some of these results are doubtful; see the notes after them."], "notes_on_the_results": {"doubts": ["r²SCAN's binding energy is still -0.09 eV in the farthest form, so further shells, and the guests' periodic images, may matter too.", "At 3.64 Å, the correction to the densest mesh is over half the size of r²SCAN's binding energy, and a denser one could change it again. The methods share that correction, so their agreement doesn't test it."]}, "run_times": ["a reference's energy against its size, by r²SCAN in VASP (1 atoms): 138 s on 32 vCPUs (AMD EPYC).", "a reference's energy against its size, by PBEsol in VASP (1 atoms): 50 s on 32 vCPUs (AMD EPYC).", "a reference's energy against its size, by RPBE in VASP (1 atoms): 55 s on 32 vCPUs (AMD EPYC).", "a relaxation by r²SCAN at the quick settings, in VASP, 5 runs (108 atoms): 539 to 3,537 s each on 32 vCPUs (AMD EPYC).", "the strained host, for its stiffness, by r²SCAN in VASP, 6 runs (1 atoms): 391 to 592 s each on 32 vCPUs (AMD EPYC).", "tests of the perfect cell for a distortion and a moment, by r²SCAN in VASP (108 atoms): 4,659 s on 32 vCPUs (AMD EPYC).", "a single point by r²SCAN at the final settings, and on a denser mesh with its density held, in VASP, 5 runs (108 atoms): 1,331 to 31,935 s each on 32 vCPUs (AMD EPYC).", "a search with the learned potential PET-MAD, 2 runs: 29 to 70 s each on 8 vCPUs (AMD EPYC, Intel Xeon).", "a single point by PBEsol at the final settings, in VASP, 5 runs (108 atoms): 366 to 2,090 s each on 32 vCPUs (AMD EPYC, Intel Xeon).", "a single point by RPBE at the final settings, in VASP, 5 runs (108 atoms): 449 to 2,238 s each on 32 vCPUs (AMD EPYC, Intel Xeon)."]}